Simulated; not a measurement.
{"formula": "Ba2SrPt9", "space_group": "R-3m", "property": "orbital make-up of the electronic states", "method": {"name": "r²SCAN, with Löwdin's projections of the states", "program": "our DFT code", "known_error": "In our tests on 61 crystals, our DFT code and VASP agreed within 0.05 eV on a centre and 1 point on a share nine times in ten, but another choice of orbitals often changes a share by 10 to 60% of itself, and typically moves a centre by 0.1 eV, or by 0.3 for an early metal's d and 0.7 for a metal's p."}, "notes": ["Our DFT code projects the states on free atoms' orbitals, made orthogonal by Löwdin's method, and our own script averages over energy, so counts and shares are approximate.", "A shell's centre is the mean energy of the middle 80% of its filled states, over all its element's atoms, and its marks are the means around their 10% and 90% points. Its count includes its share of the bonds, so a formally empty shell has one too.", "Energies are from the Fermi level, and states are counted down to −12 eV, or −17 for Ba 5p. A shell may have gaps between its marks, so its centre is a mean and needn't be a level. Weight in a distant band can pull a mark far out, and the centre too.", "Densities of states are of both spins, and are converged to about 5%, except beside narrow peaks and in dips. Those at the Fermi level are averaged over about 0.1 eV, so beside a steep edge they take in its tail.", "The rest of the states lies in shells that aren't named, such as most elements' outer s, or in no orbital, as between the atoms. Most metals' empty p shells aren't projected on, so their neighbours' counts and shares take in part of that weight.", "The empty d shells of Ba and Sr are projected on for the shares, and not for the counts.", "The d shells of Ba and Sr are wide enough to take in part of the neighbours' states, so their weight at the Fermi level can be too high.", "These states are calculated without spin–orbit coupling, which would split Ba 5p and Pt 5d."], "structure": {"cell": {"a": 5.55, "c": 27.014}, "sites": [["Ba", "6c", 0, 0, 0.1407], ["Sr", "3a", 0, 0, 0], ["Pt", "3b", 0, 0, 0.5], ["Pt", "6c", 0, 0, 0.332], ["Pt", "18h", 0.1663, 0.8337, 0.253]], "relaxed_in": "r²SCAN", "starting_structure": "a calculated one from the Alexandria database"}, "values": {"filled_shells": {"Ba 5p": {"electrons_per_atom": 5.9, "centre_eV": -13.15, "lower_mark_eV": -13.8, "upper_mark_eV": -11.3}, "Pt 5d": {"electrons_per_atom": 9.1, "centre_eV": -3.06, "lower_mark_eV": -5.2, "upper_mark_eV": -1.1}}, "states_at_the_fermi_level_per_eV_per_atom": 0.58, "mean_states_per_eV_per_atom_in_ranges_from_the_fermi_level": {"−1.5 to 0 eV": 0.9, "−0.3 to 0 eV": 0.47, "0 to 0.3 eV": 0.73, "0 to 1.5 eV": 0.41}, "shares_at_the_fermi_level_percent": {"Pt 5d": 82, "Ba 5d": 4, "Sr 4d": 1, "the rest": 13}, "states_at_the_fermi_level_per_eV_per_atom_of_its_element": {"Ba 5d": 0.14, "Sr 4d": 0.1, "Pt 5d": 0.63}}, "ground_state": {"method": "r²SCAN", "program": "our DFT code", "energy_above_hull_meV_per_atom": 26, "magnetic_order": "none"}, "notes_on_the_results": {"notes": ["Within 1.5 eV of the Fermi level the density of states, per eV and atom and averaged over about 0.1 eV, is highest (1.66) at the lower end of that range. Within 1.5 eV of the Fermi level it is lowest (0.24) at +0.55 eV."]}, "run_times": {"this_property": ["Our DFT code, r²SCAN single point with density of states, 2 runs (12 atoms, 8×8×8 k-mesh, 14×14×14 k-mesh for the density of states): 59 s to 1.8 min each on 16 vCPUs (Intel Xeon).", "Of these, the runs added for the analysis of the shells (methods run: r²SCAN) used 16 vCPU-minutes.", "Of these, the runs added for the analysis of the Fermi level (methods run: r²SCAN) used 29 vCPU-minutes.", "A calculation may also rest on runs that weren't added for it."]}}